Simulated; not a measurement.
{"material": "amorphous Ge₂₁S₇₉", "family": "selector and phase-change alloys", "design": {"base": "S", "second": "Ge", "second_percent": 21, "third": null, "third_percent": 0, "fourth": null, "fourth_percent": 0}, "nominal_atomic_percent": {"Ge": 21.0, "S": 79.0}, "method": "One cell of this glass, which learned potentials quenched from the melt and DFT then relaxed. One cell's values scatter about the glass's. The melts were cooled under a load, which was chosen to bring six trial glasses near their measured densities. So fast a quench leaves more disorder than a real glass has, and the composition may really crystallise or unmix. VASP then calculated the cells in r²SCAN+rVV10 at one k-point, without spin. A learned potential proposes how the ions follow a strain or a field, and directions in which it slides are pinned. That can leave one cell's modulus a fifth too high. The moduli are Voigt's averages, an upper bound. Neighbours are counted within 0.4 Å of the sum of their covalent radii but not across four-membered rings, and their means are over the atoms. The mean bond length averages each kind of bond's median. The formation energy is from the elements' crystals and molecules, with no correction. The electrons' responses are plain r²SCAN's. The spectrum is of independent electrons on a finer mesh, with the empty bands raised by HSE06's shift. Tauc's line is fitted where α is 100,000 to 400,000 per cm. The index is at 1550 nm, from that spectrum alone. The index leaves out the defects' absorption, below the Tauc gap or under 0.25 eV in r²SCAN. A nearly gapless cell's index can be a fifth from the others'.", "check_against_measurements": {"summary": "Against measurements on chalcogenide films and glasses, this method's mean error, and its root-mean-square error in a change, were: density 3% low and 4% (32 cases, and 1 with no value); Young's modulus 14% low and 20% (32 cases); index 7% high and 11% (18 cases); dielectric constant κ 4% high and 24% (8 cases, and 2 with no value); Tauc gap 22% low and 29% (27 cases). Over amorphous materials of all sorts, they were 1% high and 2% for 50 bond lengths, and 1% high and 13% for 53 coordination numbers. Between like materials the Tauc gap did no better than predicting no change. There were too few cases to judge dielectric constant κ. No formation energy or thermal conductivity was compared.", "properties": {"density": {"bar": "met", "least_change_taken_as_resolved": "10%"}, "Young's modulus": {"bar": "missed, with an error in a change of 20%, against a bar of 13% and 44% for predicting no change", "least_change_taken_as_resolved": "22%"}, "refractive index": {"bar": "missed, with an error in a change of 11%, against a bar of 3.5% and 22% for predicting no change", "least_change_taken_as_resolved": "13%"}, "mean bond length": {"bar": "missed, with an error in a change of 2.7% among films, against a bar of 2% and 22% for predicting no change", "least_change_taken_as_resolved": "4%"}, "mean coordination number": {"bar": "missed, with an error in a change of 13% (15% among films), against a bar of 10% and 69% for predicting no change", "least_change_taken_as_resolved": "17%"}}, "failed": {"Tauc gap, between like materials": "an error in a change of 29%, against a bar of 9% and 24% for predicting no change"}}, "atoms_in_the_cell": {"Ge": 21, "S": 79}, "density_g_per_cm3": 2.394, "youngs_modulus_gpa": 8.064, "mean_coordination": 2.42, "mean_bond_length_angstrom": 2.183, "formation_energy_ev_per_atom": -0.147, "bulk_modulus_gpa": 7.968, "shear_modulus_gpa": 3.029, "failures": [], "structure_from_the_learned_potential": {"cubic_cell_side_angstrom": 14.045, "positions_angstrom": {"Ge": [[8.257, 9.678, 3.56], [10.458, 8.148, 13.233], [8.627, 0.883, 11.51], [0.472, 12.919, 10.137], [3.855, 0.817, 0.653], [7.292, 4.237, 4.563], [12.206, 8.5, 7.896], [2.739, 8.17, 0.619], [10.058, 4.589, 13.919], [1.57, 5.859, 7.03], [0.698, 0.8, 12.961], [6.313, 13.137, 12.992], [5.323, 10.714, 4.028], [5.957, 9.327, 0.914], [12.321, 6.845, 10.83], [0.146, 11.447, 7.184], [1.425, 5.498, 9.902], [9.393, 8.23, 9.811], [8.756, 2.03, 6.58], [4.483, 4.092, 6.146], [1.483, 2.788, 1.432]], "S": [[2.351, 9.174, 3.802], [13.017, 8.754, 9.949], [13.797, 6.253, 5.774], [12.721, 9.855, 1.123], [10.075, 9.186, 7.911], [9.238, 0.042, 13.519], [3.242, 10.713, 4.807], [8.798, 3.117, 11.287], [6.499, 0.332, 11.153], [12.47, 7.275, 13.005], [8.961, 6.484, 13.542], [8.336, 12.241, 13.307], [3.32, 5.969, 5.717], [3.766, 7.249, 11.602], [8.026, 8.79, 1.52], [1.816, 9.814, 1.903], [4.476, 3.02, 4.169], [10.492, 4.312, 5.013], [10.339, 6.234, 10.009], [1.08, 0.693, 2.207], [11.86, 4.645, 1.18], [6.576, 12.388, 4.831], [10.68, 3.465, 12.047], [6.082, 9.883, 12.761], [10.202, 0.284, 6.468], [13.306, 9.612, 6.309], [2.913, 5.396, 11.602], [2.503, 8.629, 12.463], [11.611, 1.102, 5.276], [9.574, 12.239, 9.537], [6.443, 11.134, 9.041], [12.956, 8.37, 2.773], [0.511, 12.597, 5.296], [0.1, 0.944, 10.823], [12.957, 12.648, 8.572], [1.581, 0.137, 6.107], [5.589, 4.431, 3.152], [0.362, 2.917, 13.557], [8.594, 3.184, 0.874], [4.754, 7.484, 1.259], [6.47, 8.923, 4.649], [9.956, 0.182, 9.839], [2.965, 13.98, 2.511], [1.431, 6.372, 0.754], [5.162, 11.146, 1.85], [10.769, 9.791, 0.796], [9.934, 2.347, 2.261], [1.996, 5.782, 2.689], [11.141, 7.717, 3.146], [2.863, 0.13, 12.83], [7.794, 2.071, 4.591], [13.426, 13.393, 0.067], [9.942, 3.937, 6.942], [8.038, 12.088, 8.152], [6.503, 9.203, 8.298], [8.213, 11.954, 3.649], [2.487, 12.615, 9.223], [4.808, 11.496, 12.661], [7.173, 7.877, 9.712], [10.216, 9.079, 4.459], [0.727, 4.236, 2.979], [12.951, 2.146, 6.558], [13.449, 4.958, 10.65], [6.014, 0.447, 0.713], [12.34, 6.328, 7.203], [9.053, 5.545, 4.186], [1.519, 3.986, 8.241], [4.07, 2.521, 7.731], [12.615, 12.284, 12.588], [3.606, 3.017, 0.895], [11.733, 2.56, 1.34], [0.619, 1.84, 5.51], [7.271, 1.646, 8.236], [6.508, 4.911, 6.527], [1.77, 7.322, 8.693], [1.987, 10.823, 8.338], [0.236, 11.4, 11.767], [9.766, 9.504, 11.618], [5.523, 1.138, 7.282]]}}, "structure_relaxed_by_dft": {"cubic_cell_side_angstrom": 14.12, "positions_angstrom": {"Ge": [[8.317, 9.678, 3.584], [10.576, 8.229, 13.286], [8.634, 0.939, 11.614], [0.298, 12.879, 10.307], [3.825, 0.807, 0.649], [7.3, 4.213, 4.58], [12.379, 8.51, 7.946], [2.754, 8.26, 0.595], [10.149, 4.665, 13.915], [1.554, 5.792, 6.997], [0.628, 0.762, 13.095], [6.358, 13.208, 13.091], [5.384, 10.774, 4.078], [6.012, 9.411, 0.948], [12.432, 6.881, 10.895], [0.153, 11.494, 7.25], [1.424, 5.527, 9.901], [9.559, 8.375, 9.852], [8.825, 2.054, 6.651], [4.463, 4.011, 6.13], [1.45, 2.806, 1.457]], "S": [[2.461, 9.198, 3.844], [13.202, 8.757, 10.007], [13.828, 6.224, 5.783], [12.817, 9.83, 1.164], [10.285, 9.332, 7.973], [9.23, 0.154, 13.653], [3.291, 10.782, 4.849], [8.799, 3.18, 11.346], [6.532, 0.303, 11.214], [12.581, 7.313, 13.071], [9.049, 6.574, 13.526], [8.406, 12.382, 13.441], [3.278, 5.875, 5.636], [3.717, 7.377, 11.605], [8.081, 8.815, 1.527], [1.821, 9.823, 1.98], [4.5, 2.919, 4.165], [10.479, 4.402, 5.068], [10.44, 6.336, 10.035], [1.066, 0.683, 2.199], [11.978, 4.727, 1.076], [6.694, 12.418, 4.878], [10.709, 3.521, 12.039], [6.169, 9.957, 12.868], [10.297, 0.316, 6.546], [13.519, 9.593, 6.366], [2.904, 5.512, 11.625], [2.462, 8.742, 12.512], [11.638, 1.157, 5.291], [9.635, 12.368, 9.631], [6.548, 11.297, 8.905], [13.01, 8.366, 2.832], [0.488, 12.616, 5.332], [14.057, 0.849, 10.972], [12.979, 12.666, 8.602], [1.583, 0.064, 6.135], [5.6, 4.333, 3.139], [0.321, 2.903, 13.647], [8.703, 3.247, 0.822], [4.772, 7.569, 1.231], [6.495, 8.928, 4.64], [9.998, 0.233, 9.96], [2.95, 14.07, 2.531], [1.485, 6.432, 0.703], [5.18, 11.215, 1.894], [10.866, 9.808, 0.817], [10.017, 2.57, 2.305], [2.071, 5.816, 2.625], [11.201, 7.673, 3.155], [2.789, 0.082, 12.929], [7.894, 2.063, 4.641], [13.469, 13.436, 0.16], [10.006, 3.971, 7.012], [8.231, 12.195, 8.13], [6.698, 9.349, 8.251], [8.277, 11.957, 3.641], [2.369, 12.643, 9.491], [4.873, 11.541, 12.736], [7.319, 8.115, 9.762], [10.24, 9.0, 4.501], [0.718, 4.344, 2.944], [13.044, 2.144, 6.552], [13.534, 4.978, 10.704], [6.002, 0.496, 0.695], [12.42, 6.337, 7.261], [9.007, 5.628, 4.315], [1.504, 3.957, 8.272], [4.078, 2.456, 7.733], [12.48, 12.44, 12.785], [3.569, 3.021, 0.881], [11.811, 2.665, 1.368], [0.624, 1.782, 5.522], [7.29, 1.614, 8.27], [6.484, 4.842, 6.558], [1.781, 7.307, 8.63], [1.995, 10.92, 8.424], [13.992, 11.363, 11.918], [9.967, 9.632, 11.665], [5.579, 1.133, 7.247]]}}, "run_times": ["melt and quench on a learned NEP in LAMMPS, and an anneal on PET-MAD-S 1.6, 6 runs (100 atoms): 1,115 to 1,192 s each on 4 vCPUs (AMD EPYC).", "r²SCAN+rVV10 relaxation in VASP, 6 runs (100 atoms): 334 to 963 s each on 16 vCPUs (AMD EPYC, Intel Xeon).", "r²SCAN response to a field in VASP, 4 runs (100 atoms): 1,026 to 2,479 s each on 16 vCPUs (AMD EPYC, Intel Xeon).", "r²SCAN+rVV10 force constants in VASP, 4 runs (100 atoms): 378 to 603 s each on 16 vCPUs (AMD EPYC, Intel Xeon).", "r²SCAN+rVV10 elastic constants in VASP, with no result: 772 s on 16 vCPUs (Intel Xeon).", "HSE06 levels in VASP, 4 runs (100 atoms): 124 to 164 s each on 16 vCPUs (AMD EPYC, Intel Xeon).", "r²SCAN optical spectrum in VASP, 4 runs (100 atoms): 409 to 645 s each on 16 vCPUs (AMD EPYC, Intel Xeon).", "r²SCAN+rVV10 elastic constants in VASP, 5 runs (100 atoms): 797 to 1,069 s each on 16 vCPUs (AMD EPYC, Intel Xeon)."]}